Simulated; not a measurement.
{"formula": "Na2Ca3Al2F14", "space_group": "I2_13", "property": "band gap", "method": {"name": "HSE06, without phonons or spin–orbit coupling, but for the values that name the coupling", "program": "dft"}, "structure": {"cell": {"a": 10.201}, "sites": [["Na", "8a", 0.0844, 0.0844, 0.0844], ["Ca", "12b", 0.4663, 0, 0.25], ["Al", "8a", 0.2472, 0.2472, 0.2472], ["F", "8a", 0.4605, 0.4605, 0.4605], ["F", "24c", 0.1194, 0.136, 0.3058], ["F", "24c", 0.1364, 0.3631, 0.8142]], "relaxed_in": "r²SCAN", "starting_structure": "a measured one from the Crystallography Open Database"}, "values": {"band_gap_eV": 9.6, "gap_type": "indirect", "valence_top_at": "H", "conduction_bottom_at": "Γ", "least_direct_gap_eV": 9.65, "least_direct_gap_at": "Γ", "band_gap_with_spin_orbit_eV": 9.59}, "ground_state": {"method": "r²SCAN", "program": "dft", "energy_above_hull_meV_per_atom": 0, "band_gap_eV": 8.23, "magnetic_order": "none"}, "notes_on_the_results": {"notes": ["The gap with spin–orbit coupling is HSE06's, less the 0.01 eV that the coupling takes from the gap in r²SCAN on this structure."], "on_the_method": {"known_error": "In our tests on 19 halides to which it gave over 6 eV, HSE06 was 2 eV narrower than the measured gap on average."}}, "run_times": {"this_property": ["HSE06 single point with band energies (42 atoms, 3×3×3 k-mesh, bands at 3 k-points): 58 s on 16 vCPUs (AMD EPYC).", "r²SCAN+SOC single point with band energies (42 atoms, 3×3×3 k-mesh, with a search for the band edges over many further k-points): 1.7 min on 16 vCPUs (AMD EPYC).", "Together these used 42 vCPU-minutes.", "Of these, the runs added for a study of the band edges with spin–orbit coupling (methods run: r²SCAN+SOC) used 27 vCPU-minutes.", "A calculation may also rest on runs that weren't added for it."]}}